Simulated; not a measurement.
{"formula": "CaMg3(CO3)4", "space_group": "R32", "property": "Pockels effect", "method": {"name": "r²SCAN perturbation theory for χ⁽²⁾, the Raman tensors, the Born charges and the vibrations at Γ, in a clamped cell at 0 K and at low optical frequency", "program": "The DFT code, with our own scripts for combining those by Veithen, Gonze and Ghosez's formula", "known_error": "In our tests on ten bulk crystals with gaps over 1.5 eV in r²SCAN, a main entry was typically 16% from the measured one and 0.6 to 1.3 times it, but three or four times off against films of AlN and GaN, and other entries were rougher."}, "notes": ["r is in Voigt's notation, with x along a and z along c. Symmetry gives the entries that aren't listed, and all change sign in the inverted crystal.", "Each largest value is over all polarisations of the light and directions of the field. The field's sense, which isn't given, is the one that makes r positive, and its parts' signs follow that.", "A field E changes the refractive index n by −n³rE/2.", "A direction in square brackets is a lattice vector's.", "The remaining notes are on the crystal's structure and ground state.", "The gap in r²SCAN is typically 20 to 30% too narrow, by our tests."], "structure": {"cell": {"a": 9.507, "c": 7.773}, "sites": [["Ca", "3a", 0, 0, 0], ["Mg", "9d", 0.5438, 0, 0], ["C", "3b", 0, 0, 0.5], ["C", "9e", 0.4553, 0, 0.5], ["O", "9e", 0.5909, 0, 0.5], ["O", "9e", 0.8649, 0, 0.5], ["O", "18f", 0.0106, 0.2088, 0.1826]], "relaxed_in": "r²SCAN", "starting_structure": "a measured one from the Crystallography Open Database"}, "values": {"largest_r_pm_per_V": 1.82, "largest_n3r_pm_per_V": 8.27, "largest_n3r_over_the_permittivity_along_the_field_pm_per_V": 1.06, "of_the_largest_r": {"light_polarised": "at θ = 67° from z and φ = −30° from x", "field": "along [110]", "electrons_part_pm_per_V": 0.66, "ions_part_pm_per_V": 1.16, "clamped_permittivity_along_the_field": 7.78, "vibrations_that_give_most": [{"frequency_cm-1": 246, "part_pm_per_V": 0.71, "kinetic_energy": "68% on O, 16% on Ca and 12% on Mg"}, {"frequency_cm-1": 115, "part_pm_per_V": 0.44, "kinetic_energy": "51% on O and 41% on Ca"}, {"frequency_cm-1": 284, "part_pm_per_V": -0.2, "kinetic_energy": "81% on O"}]}, "r_pm_per_V": {"r11": -1.5, "r41": 0.77}, "electrons_parts_pm_per_V": {"r11": -0.78, "r41": 0.0}, "ions_parts_pm_per_V": {"r11": -0.72, "r41": 0.77}, "refractive_indices_for_light_polarised": {"across c": 1.679, "along c": 1.511}}, "measured": ["Measured: refractive index 1.6218 (huntite, at 589 nm, in the basal plane, natural sample with minor Sr).", "Measured: refractive index 1.6147 (huntite, at 589 nm, along c, natural sample with minor Sr).", "Measured: refractive index 1.622 (huntite, at 589 nm, in the basal plane).", "Measured: refractive index 1.615 (huntite, at 589 nm, along c)."], "ground_state": {"method": "r²SCAN", "program": "dft", "energy_above_hull_meV_per_atom": 5, "magnetic_order": "none"}, "notes_on_the_results": {"notes": ["The electrons' response keeps r²SCAN's own gap, which is about 5.8 eV on its k-mesh, though a mesh can miss the band edges. The cell is clamped, as above its acoustic resonances, so the part that a piezoelectric strain adds is left out.", "The product n³r is largest for about the same light and field as r.", "The ratio of n³r to the clamped permittivity along the field is largest for about the same light and field as r."]}, "run_times": {"this_property": ["r²SCAN DFPT Raman tensors and χ⁽²⁾ with their ground state (20 atoms, 3×3×3 k-mesh, further k-points of its own for the field's response): 45 s on 16 vCPUs (AMD EPYC).", "r²SCAN DFPT Γ-point phonons, permittivity and Born charges with their ground state (20 atoms, 54 k-points, further k-points of its own for the field's response): 31 s on 16 vCPUs (AMD EPYC).", "Together these used 20 vCPU-minutes."]}}